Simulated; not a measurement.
{"formula": "C10H16BrN2S4Sb", "space_group": "P-1", "property": "effective masses", "method": {"name": "r²SCAN+rVV10 without spin–orbit coupling or phonons, as the bare bands' conductivity masses, averaged over each edge's carriers at 300 K", "program": "The DFT code and BoltzTraP2 26.3.1"}, "notes": ["A carrier's mass is the harmonic mean over directions.", "The distance to the next band is the least at one k-point, among the states within 0.1 eV of the edge.", "A density-of-states mass gives the effective density of states at 300 K, and can lie under the conductivity mass where a band isn't parabolic.", "Spin–orbit coupling on its heavy atoms can change the masses markedly.", "Coordinates of k are in the reciprocal axes of the conventional cell.", "The remaining notes are on the crystal's structure and ground state.", "In a crystal of molecules, the gap in r²SCAN+rVV10 was typically 35 to 45% narrower than by G₀W₀ in our tests."], "caution": "Some of these results are doubtful; see the notes after them.", "structure": {"cell": {"a": 6.278, "b": 10.375, "c": 13.134, "alpha": 110.17, "beta": 91.09, "gamma": 103.12}, "sites": [["N", "2i", 0.124, 0.2392, 0.0744], ["N", "2i", 0.3409, 0.8765, 0.5783], ["H", "2i", -0.003, 0.8504, 0.5664], ["H", "2i", 0.0474, 0.9082, 0.7488], ["H", "2i", 0.0664, 0.3736, 0.5853], ["H", "2i", 0.0492, 0.4276, 0.1726], ["H", "2i", 0.0986, 0.0352, 0.0793], ["H", "2i", 0.143, 0.6754, 0.9443], ["H", "2i", 0.1316, 0.9098, 0.4672], ["H", "2i", 0.121, 0.268, 0.2991], ["H", "2i", 0.2364, 0.6968, 0.7489], ["H", "2i", 0.1827, 0.6821, 0.3642], ["H", "2i", 0.1394, 0.6062, 0.5695], ["H", "2i", 0.2881, 0.8525, 0.8665], ["H", "2i", 0.2838, 0.5338, 0.4573], ["H", "2i", 0.3315, 0.1668, 0.158], ["H", "2i", 0.4395, 0.2448, 0.4975], ["H", "2i", 0.4916, 0.2438, 0.3645], ["Sb", "2i", 0.459, 0.6945, 0.1721], ["C", "2i", 0.0384, 0.6804, 0.8792], ["C", "2i", 0.0188, 0.1836, 0.2287], ["C", "2i", 0.1595, 0.7631, 0.8131], ["C", "2i", 0.1052, 0.6851, 0.4387], ["C", "2i", 0.1277, 0.8387, 0.5124], ["C", "2i", 0.1564, 0.1462, 0.1335], ["C", "2i", 0.2402, 0.2541, 0.9952], ["C", "2i", 0.235, 0.6289, 0.5063], ["C", "2i", 0.4315, 0.0047, 0.6495], ["C", "2i", 0.434, 0.7529, 0.5586], ["S", "2i", 0.2132, 0.3742, 0.9342], ["S", "2i", 0.2779, 0.1311, 0.671], ["S", "2i", 0.3153, 0.9502, 0.2814], ["S", "2i", 0.4229, 0.1516, 0.9475], ["Br", "2i", 0.471, 0.5015, 0.7328]], "relaxed_in": "r²SCAN+rVV10", "starting_structure": "a measured one from the Crystallography Open Database"}, "values": {"electron_mass_mₑ": 2.5, "electron_masses_by_direction_mₑ": {"at 9° from a": 1.3, "at 11° from the normal to the ac plane": 3.6, "at 7° from c": 7.2}, "electron_density_of_states_mass_mₑ": 2.3, "effective_density_of_conduction_states_at_300_K_per_cm3": 8.7e+19, "conduction_bottom_at": "zone-boundary point k = (0, 0, 0.5)", "distance_to_the_next_conduction_band_eV": 0.24, "hole_mass_mₑ": 18, "hole_masses_by_direction_mₑ": {"at 24° from the normal to the bc plane": 15, "at 23° from the normal to the ac plane": 16, "at 15° from [11−1]": 28}, "hole_density_of_states_mass_mₑ": 12, "effective_density_of_valence_states_at_300_K_per_cm3": 1.1e+21, "valence_top_at": "near k = (0.4, −0.25, 0.25)", "distance_to_the_next_valence_band_eV": 0.0}, "ground_state": {"method": "r²SCAN+rVV10", "program": "dft", "energy_above_hull_meV_per_atom": 136, "magnetic_order": "none"}, "notes_on_the_results": {"notes": ["The remaining notes are on the crystal's structure and ground state.", "Its volume ends 5% smaller than in the measured structure from which it began. The calculation leaves out thermal and zero-point expansion."], "on_the_method": {"known_error": "We have no test on crystals of molecules or on bands as narrow as its holes', whose masses depend strongly on the functional, and whose real carriers often hop as small polarons."}}, "run_times": {"this_property": ["r²SCAN+rVV10 single point with band energies, 6 runs (68 atoms, 18 k-points): from 6 s (bands at 1 k-point) to 82 s (bands at 320 k-points) on 16 vCPUs, summing to 4.0 min.", "BoltzTraP2, band interpolation and Boltzmann transport (68 atoms, 9 bands, 359 irreducible k-points): 4 s on 4 vCPUs (Intel Xeon).", "Together these used 65 vCPU-minutes."]}}